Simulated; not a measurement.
{"formula": "BaZnSnS4", "space_group": "Fdd2", "property": "point defect", "of": {"defect": "Al on Zn's site", "site": ["Zn", "16b", 0.1115, 0.1246, 0.7501]}, "method": {"name": "HSE06 supercell at one k-point, with the atoms held where r²SCAN+rVV10 left them after a search in PBEsol, and corrected for its size", "program": "VASP 6.6.1, with our DFT code for the band gap and the permittivities, and pydefect 0.10.1 for the correction"}, "notes": ["Charges from +1 to −3 were calculated, in a supercell of 56 atoms whose images lie 12.4 Å apart. There, at one mean-value k-point, away from Γ, VASP relaxed 20 defect structures with PBEsol, and then, with r²SCAN+rVV10, the best at each charge that the defect held. A relaxation stops, often at its first step in the second functional, once it is predicted to gain under 4 meV more in the first or 8 meV in the second, and that gain is counted. One that runs out of steps may have up to 50 meV left. The size correction (after Kumagai and Oba) uses a static permittivity of 7.5 to 9.1 by axis. Of two sites it is on the one that is lowest at a charge of +1, by 0.06 eV in PBEsol. Its other charges were started only there, and on another site its levels may differ.", "This Al has its usual valence at a charge of +1, so at −3 the last electrons may be trapped on the host's atoms beside it. Only the nearest neighbours are listed, so longer bonds may be left out.", "The remaining notes are on the crystal's structure and ground state.", "The gap in r²SCAN+rVV10 is typically 20 to 30% too narrow, by our tests."], "caution": "Some of these results are doubtful; see the notes after them.", "values": {"host_band_gap_eV": 3.42, "stable_charges": null, "transition_levels": [{"charges": "+1/-1", "above_valence_band_eV": null, "below_conduction_band_eV": null}, {"charges": "-1/-3", "above_valence_band_eV": null, "below_conduction_band_eV": null}]}, "structure": {"cell": {"a": 21.391, "b": 21.868, "c": 12.689}, "sites": [["Ba", "8a", 0, 0, 0.0034], ["Ba", "8a", 0, 0, 0.5], ["Ba", "16b", 0.001, 0.2482, 0.0019], ["Zn", "16b", 0.0723, 0.1253, 0.2143], ["Zn", "16b", 0.1115, 0.1246, 0.7501], ["Sn", "16b", 0.0701, 0.375, 0.2917], ["Sn", "16b", 0.1132, 0.3757, 0.752], ["S", "16b", 0.0277, 0.3759, 0.6327], ["S", "16b", 0.0327, 0.124, 0.8718], ["S", "16b", 0.0457, 0.1261, 0.3886], ["S", "16b", 0.0482, 0.3742, 0.1083], ["S", "16b", 0.1248, 0.4573, 0.3776], ["S", "16b", 0.1263, 0.4569, 0.8791], ["S", "16b", 0.125, 0.0431, 0.1294], ["S", "16b", 0.1245, 0.0432, 0.6266]], "relaxed_in": "r²SCAN+rVV10", "starting_structure": "a measured one from the Crystallography Open Database"}, "ground_state": {"method": "r²SCAN+rVV10", "program": "our DFT code", "energy_above_hull_meV_per_atom": 10, "magnetic_order": "none"}, "notes_on_the_results": {"notes": ["VASP then ran HSE06 on five of the defect's structures and on the perfect cell, with the atoms held. Those are the states that were stable in r²SCAN or might become so, and the hybrid hasn't tested any other charge. The valence-band top is the perfect cell's highest level, moved by r²SCAN's step from its k-point to the true top, and the gap of 3.4 eV is HSE06's by our DFT code. These values leave out spin–orbit coupling, which narrows the ground state's gap by 0.02 eV.", "The study in r²SCAN has these doubts. At a charge of −1, but for the move of the conduction-band bottom to HSE06's, electrons are bound hardly more deeply than in the perfect crystal, if at all, and may lie on the host. So that charge isn't counted. Whether a charge more negative than +1 is stable isn't known, since that turns on an energy that this method can't give. The hybrid ran only on its structures, so a level beside a charge of −1 isn't settled here either.", "As the Fermi level rises through the gap, the defect's charge seems to go from +1 to −1, then −3. (+1/−1) isn't settled, and came out 2.66 eV above the valence-band top and 0.76 eV below the conduction-band bottom. It takes more than one electron at once, but there the charge 0 lies 0.04 eV higher, so near that a negative U isn't shown. (−1/−3) isn't settled, and came out 3.19 eV above the valence-band top and 0.23 eV below the conduction-band bottom. It takes more than one electron at once (negative U), and there the charge −2 lies 0.44 eV higher.", "Counting from the valence-band top, the study from r²SCAN+rVV10's energies, in the same gap, has (+1/−1) at 2.54 eV; (−1/−3) at 3.05 eV. Not all of that study's levels are settled.", "At a charge of +1, it has 4 S at 2.24 to 2.30 Å, where Zn had 4 S at 2.29 to 2.39 Å. At a charge of −1, it has 4 S at 2.21 to 2.33 Å, where Zn had 4 S at 2.29 to 2.39 Å, and one S atom has moved 0.8 Å towards the defect's site. At a charge of −3, it has 4 S at 2.19 to 2.38 Å, where Zn had 4 S at 2.29 to 2.39 Å, and lies 0.4 Å off the site, and 2 S atoms have moved 1.0 to 1.2 Å off their sites.", "That near the conduction-band bottom, and at so high a charge, (−1/−3) may not lie in the gap at all, given the error of the correction for the cell's size.", "HSE06 often makes so wide a gap too narrow, by a few tenths of an eV or, in the widest, by over 2 eV, so levels may lie further from one edge or both than is given, and one just inside the true gap may be missed."], "on_the_method": {"known_error": "Twenty donors' levels were 0.13 eV from measured ones on average, but the eight deeper than 0.1 eV were 0.3 off and the worst 1.2."}}, "run_times": {"this_property": ["Our DFT code, r²SCAN single point, 2 runs (56 atoms): 15 s (2×2×2 k-mesh) and 43 s (3×3×3 k-mesh) on 16 vCPUs (AMD EPYC).", "Our DFT code, r²SCAN single point with band energies, 2 runs (56 atoms, 2×2×2 k-mesh): 27 s (bands at 4 k-points) and 60 s (bands at 35 k-points) on 16 vCPUs (AMD EPYC).", "Our DFT code, HSE06 single point with band energies (56 atoms, 4 k-points, bands at 1 k-point): 11 min on 32 vCPUs (Intel Xeon).", "Our DFT code, r²SCAN single point with band energies (56 atoms, 3×3×3 k-mesh, bands at 4 k-points): 83 s on 16 vCPUs (Intel Xeon).", "Our DFT code, r²SCAN DFPT Γ-point phonons, permittivity and Born charges with their ground state (56 atoms, 16 k-points, further k-points of its own for the field's response): 20 min on 16 vCPUs (Intel Xeon).", "pydefect, finite-size charge corrections, 25 runs: 1 to 3 s each on 4 vCPUs, summing to 53 s.", "Its runs, timed or not, include those on the perfect crystal, and the semilocal search for the defect's structures."]}}